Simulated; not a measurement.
{"material": "amorphous Si₅₇Al₂₇Mg₁₆ oxide", "family": "silicate glasses and oxynitrides", "design": {"base": "Si", "second": "Mg", "second_percent": 16, "third": "Al", "third_percent": 27, "fourth": null, "fourth_percent": 0, "nitrogen": 0}, "nominal_atomic_percent": {"Al": 9.98, "Mg": 5.91, "O": 63.03, "Si": 21.07}, "method": "One cell of this glass, which learned potentials quenched from the melt and DFT then relaxed. One cell's values scatter about the glass's. Springs kept the hot anions from pairing. So fast a quench leaves more disorder than a real glass has, and the composition may really crystallise or unmix. VASP then calculated the cells in r²SCAN+rVV10 at one k-point, without spin. A cell counts as relaxed if no force is over 0.15 eV/Å. A learned potential proposes how the ions follow a strain or a field, and directions in which it slides are pinned. That can leave one cell's modulus a fifth too high. The moduli are Voigt's averages, an upper bound. Neighbours are counted within 1.32 times the cation's usual distance to its three nearest anions, and their means are over the cations. The mean bond length averages each kind of bond's median. The formation energy is from the elements' crystals and molecules, whose runs had their own cutoff and k-meshes, with no correction. The electrons' responses are plain r²SCAN's. The spectrum is of independent electrons on a finer mesh, with the empty bands raised by HSE06's shift. Tauc's line is fitted where α is 30,000 to 200,000 per cm, and no gap is given where it ends well below the cells' lowest transitions. The index is at 633 nm, from ε∞ in a finite field, with that spectrum's dispersion.", "check_against_measurements": {"summary": "Against measurements on dense films and bulk glasses of oxides and oxynitrides, this method's mean error, and its root-mean-square error in a change, were: density 1% low and 5% (45 cases); Young's modulus 18% low and 21% (29 cases); index 1% high and 3% (34 cases); dielectric constant κ 3% low and 37% (76 cases); Tauc gap 13% low and 23% (31 cases, and 1 with no value). Over amorphous materials of all sorts, they were 1% high and 2% for 50 bond lengths, and 1% high and 13% for 53 coordination numbers. No formation energy or thermal conductivity was compared.", "properties": {"density": {"bar": "met", "least_change_taken_as_resolved": "12%"}, "Young's modulus": {"bar": "missed, with an error in a change of 21% (23% among films), against a bar of 11% and 64% for predicting no change", "least_change_taken_as_resolved": "26%"}, "refractive index": {"bar": "missed, with an error in a change of 4.1% among films, against a bar of 3.5% and 19% for predicting no change", "least_change_taken_as_resolved": "7%"}, "dielectric constant κ": {"bar": "missed, with an error in a change of 37% (45% among films), against a bar of 15% and 90% for predicting no change", "least_change_taken_as_resolved": "57%"}, "Tauc gap": {"bar": "missed, with an error in a change of 23%, against a bar of 9% and 39% for predicting no change", "least_change_taken_as_resolved": "26%"}, "mean bond length": {"bar": "missed, with an error in a change of 2.7% among films, against a bar of 2% and 22% for predicting no change", "least_change_taken_as_resolved": "4%"}, "mean coordination number": {"bar": "missed, with an error in a change of 13% (15% among films), against a bar of 10% and 69% for predicting no change", "least_change_taken_as_resolved": "17%"}}}, "atoms_in_the_cell": {"Al": 10, "Mg": 6, "O": 63, "Si": 21}, "density_g_per_cm3": 2.644, "youngs_modulus_gpa": 91.338, "mean_coordination": 4.162, "mean_bond_length_angstrom": 1.751, "formation_energy_ev_per_atom": -3.011, "static_dielectric_constant": 5.97, "refractive_index": 1.563, "tauc_gap_ev": 6.142, "bulk_modulus_gpa": 61.467, "shear_modulus_gpa": 36.467, "electronic_dielectric_constant": 2.413, "hse06_gap_between_levels_at_gamma_ev": 5.29, "failures": [], "structure_from_the_learned_potential": {"cubic_cell_side_angstrom": 10.838, "positions_angstrom": {"Al": [[3.614, 6.852, 8.778], [3.466, 2.883, 5.242], [9.31, 9.132, 2.44], [0.076, 2.029, 9.203], [6.566, 8.079, 0.957], [2.914, 10.699, 5.016], [3.978, 0.995, 0.702], [9.429, 9.346, 8.032], [5.731, 1.293, 8.8], [9.914, 7.598, 4.86]], "Mg": [[5.089, 6.454, 2.659], [1.171, 5.906, 7.693], [4.507, 4.277, 8.133], [9.676, 1.696, 1.186], [4.291, 8.258, 5.833], [3.528, 3.63, 2.492]], "O": [[1.012, 0.13, 1.566], [2.888, 2.075, 1.638], [2.262, 3.572, 4.155], [4.354, 9.866, 4.308], [3.994, 9.22, 9.906], [6.147, 6.311, 0.916], [8.834, 6.092, 7.598], [2.065, 7.747, 7.951], [2.99, 5.387, 8.046], [0.477, 2.455, 2.565], [0.201, 4.982, 3.516], [8.776, 0.018, 8.604], [8.653, 3.98, 6.089], [1.476, 6.744, 1.811], [6.064, 0.087, 2.366], [9.786, 2.286, 7.721], [2.82, 10.601, 7.988], [7.943, 2.324, 0.834], [6.564, 5.482, 6.413], [10.188, 9.214, 0.935], [0.418, 7.429, 5.993], [8.632, 6.451, 5.036], [5.201, 8.371, 2.205], [6.256, 3.964, 10.335], [1.368, 9.516, 10.111], [7.115, 1.986, 8.007], [10.601, 5.773, 9.439], [10.489, 3.261, 10.384], [7.816, 8.444, 2.02], [2.416, 9.205, 5.787], [2.032, 0.751, 3.866], [9.576, 9.338, 4.382], [5.73, 10.477, 8.371], [4.424, 4.14, 6.031], [0.198, 9.664, 7.356], [6.047, 4.542, 3.943], [8.841, 0.208, 2.476], [10.684, 2.742, 5.064], [7.263, 2.028, 3.672], [10.206, 7.422, 3.085], [3.733, 10.483, 1.751], [8.426, 8.95, 6.606], [0.362, 4.413, 6.953], [7.211, 10.305, 4.484], [5.282, 5.867, 9.151], [7.947, 5.933, 9.997], [5.522, 1.535, 10.652], [4.786, 8.058, 7.81], [1.684, 4.744, 0.196], [10.563, 0.745, 10.385], [2.967, 0.767, 10.18], [3.134, 6.872, 10.488], [4.281, 2.207, 8.24], [3.65, 5.4, 1.872], [3.069, 1.392, 6.14], [5.598, 3.113, 1.855], [8.702, 0.695, 6.069], [1.554, 2.106, 8.301], [10.146, 5.407, 1.149], [4.592, 2.411, 3.989], [6.412, 8.522, 10.103], [4.757, 6.607, 4.757], [9.391, 8.084, 9.188]], "Si": [[9.141, 6.532, 9.105], [0.092, 4.769, 10.703], [6.001, 2.972, 3.444], [2.736, 10.134, 9.558], [6.493, 2.734, 0.501], [8.193, 5.536, 6.254], [1.68, 1.274, 2.415], [0.332, 10.238, 0.274], [8.494, 10.034, 5.436], [8.464, 1.205, 7.605], [0.075, 6.166, 2.373], [0.644, 3.48, 3.878], [1.261, 8.59, 6.819], [2.555, 6.007, 0.821], [6.381, 5.608, 10.297], [2.89, 1.388, 7.843], [5.412, 5.245, 5.325], [7.415, 0.444, 3.189], [5.364, 9.053, 9.008], [4.84, 9.863, 2.719], [10.131, 3.415, 6.453]]}}, "structure_relaxed_by_dft": {"cubic_cell_side_angstrom": 10.814, "positions_angstrom": {"Al": [[3.61, 6.836, 8.761], [3.457, 2.877, 5.232], [9.295, 9.103, 2.44], [0.068, 2.014, 9.18], [6.552, 8.065, 0.956], [2.908, 10.683, 5.007], [3.955, 0.993, 0.688], [9.396, 9.334, 8.027], [5.717, 1.296, 8.779], [9.89, 7.582, 4.848]], "Mg": [[5.089, 6.447, 2.663], [1.179, 5.899, 7.674], [4.504, 4.268, 8.118], [9.666, 1.68, 1.178], [4.269, 8.247, 5.81], [3.54, 3.618, 2.489]], "O": [[1.0, 0.132, 1.552], [2.882, 2.078, 1.625], [2.256, 3.556, 4.138], [4.346, 9.854, 4.299], [4.006, 9.198, 9.881], [6.148, 6.297, 0.919], [8.83, 6.092, 7.577], [2.068, 7.742, 7.935], [2.987, 5.372, 8.03], [0.468, 2.452, 2.546], [0.184, 4.972, 3.514], [8.736, 0.029, 8.595], [8.625, 3.971, 6.073], [1.478, 6.732, 1.823], [6.048, 0.1, 2.351], [9.758, 2.29, 7.709], [2.814, 10.564, 7.96], [7.928, 2.3, 0.827], [6.545, 5.484, 6.412], [10.176, 9.159, 0.941], [0.41, 7.412, 5.986], [8.604, 6.442, 5.017], [5.187, 8.356, 2.19], [6.243, 3.948, 10.307], [1.372, 9.468, 10.088], [7.09, 2.012, 7.991], [10.591, 5.75, 9.418], [10.459, 3.24, 10.368], [7.789, 8.436, 2.031], [2.397, 9.188, 5.762], [2.022, 0.751, 3.857], [9.554, 9.319, 4.387], [5.726, 10.46, 8.335], [4.409, 4.137, 6.018], [0.182, 9.65, 7.342], [6.046, 4.541, 3.942], [8.838, 0.2, 2.469], [10.652, 2.718, 5.051], [7.267, 2.025, 3.67], [10.177, 7.415, 3.078], [3.71, 10.46, 1.739], [8.383, 8.937, 6.612], [0.363, 4.411, 6.923], [7.189, 10.279, 4.473], [5.274, 5.865, 9.135], [7.945, 5.903, 9.975], [5.498, 1.527, 10.626], [4.779, 8.035, 7.779], [1.684, 4.72, 0.222], [10.536, 0.717, 10.344], [2.945, 0.763, 10.142], [3.124, 6.862, 10.467], [4.267, 2.204, 8.226], [3.658, 5.389, 1.873], [3.065, 1.388, 6.125], [5.598, 3.113, 1.855], [8.678, 0.702, 6.059], [1.536, 2.096, 8.27], [10.117, 5.4, 1.145], [4.588, 2.41, 3.984], [6.418, 8.499, 10.072], [4.744, 6.606, 4.743], [9.387, 8.069, 9.179]], "Si": [[9.135, 6.516, 9.087], [0.094, 4.747, 10.686], [6.004, 2.968, 3.444], [2.734, 10.094, 9.531], [6.476, 2.718, 0.499], [8.173, 5.529, 6.241], [1.676, 1.271, 2.403], [0.33, 10.19, 0.268], [8.466, 10.014, 5.433], [8.433, 1.218, 7.591], [0.069, 6.155, 2.372], [0.636, 3.468, 3.868], [1.254, 8.579, 6.806], [2.557, 5.996, 0.83], [6.375, 5.594, 10.275], [2.879, 1.38, 7.83], [5.395, 5.245, 5.319], [7.406, 0.441, 3.176], [5.37, 9.031, 8.971], [4.823, 9.847, 2.708], [10.106, 3.405, 6.437]]}}, "run_times": ["melt and quench on the learned potential PET-MAD-S 1.6 (with VASP's single points, to correct its pressure), 6 runs (100 atoms): 4,120 to 6,064 s each on 4 vCPUs (AMD EPYC, Intel Xeon).", "r²SCAN+rVV10 relaxation in VASP, 6 runs (100 atoms): 224 to 650 s each on 16 vCPUs (AMD EPYC, Intel Xeon).", "r²SCAN response to a field in VASP, 4 runs (100 atoms): 531 to 1,105 s each on 16 vCPUs (AMD EPYC, Intel Xeon).", "r²SCAN+rVV10 force constants in VASP, 4 runs (100 atoms): 425 to 692 s each on 16 vCPUs (AMD EPYC, Intel Xeon).", "r²SCAN+rVV10 elastic constants in VASP, 6 runs (100 atoms): 606 to 1,158 s each on 16 vCPUs (AMD EPYC, Intel Xeon).", "HSE06 levels in VASP, 4 runs (100 atoms): 98 to 151 s each on 16 vCPUs (AMD EPYC, Intel Xeon).", "r²SCAN optical spectrum in VASP, 4 runs (100 atoms): 344 to 445 s each on 16 vCPUs (AMD EPYC, Intel Xeon)."]}